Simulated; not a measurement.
{"formula": "Sr4MgZn2", "space_group": "R-3m", "property": "Bader charges", "method": {"name": "r²SCAN, with Bader's analysis of the density", "program": "our DFT code", "known_error": "In our tests on over 100 crystals, our DFT code's and VASP's mean charges of an element differed by 0.01 e in the median, and by about 0.3 e at most, in perchlorates, where our DFT code's match a calculation with all the electrons."}, "notes": ["Sites are numbered by element in the order of the structure's list, and are given only where an element's atoms differ by 0.05 e or more.", "A Bader charge is not an oxidation state: in a salt it's usually smaller, and in an alloy it also counts how the atoms share the space.", "Our own script averages the atoms' charges, and gives any maximum of the density on a bond between two like atoms of a non-metal or metalloid to those atoms.", "Electrons between the atoms, as in an electride, count as an atom's unless the density has a maximum there."], "values": {"mean_charges_e": {"Sr": 1.12, "Mg": -0.76, "Zn": -1.86}, "charges_of_unlike_sites_e": {"Sr1": 1.07, "Sr2": 1.17}, "mean_basin_volumes_Å3": {"Sr": 27.0, "Mg": 37.1, "Zn": 52.0}}, "structure": {"cell": {"a": 5.652, "c": 27.002}, "sites": [["Sr", "6c", 0, 0, 0.1283], ["Sr", "6c", 0, 0, 0.3802], ["Mg", "3a", 0, 0, 0], ["Zn", "6c", 0, 0, 0.2552]], "relaxed_in": "r²SCAN", "starting_structure": "a calculated one from the Alexandria database"}, "ground_state": {"method": "r²SCAN", "program": "our DFT code", "energy_above_hull_meV_per_atom": 83, "magnetic_order": "none"}, "run_times": {"this_property": ["Our DFT code, r²SCAN single point with Bader charges (7 atoms, 392 k-points): 13 s on 4 vCPUs (AMD EPYC)."]}}